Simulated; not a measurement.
{"formula": "ErPdBi", "space_group": "F-43m", "property": "the elastic constants, and the bulk, shear and Young's moduli", "method": {"name": "small strains, starting from the crystal as relaxed in rVV10", "program": "VASP 6.6.1", "run_in": "rVV10", "as_run": ["VASP strained the relaxed crystal, in rVV10."], "in_general": "The cell is strained slightly along each independent direction, its atoms are relaxed, and the elastic constants are read from the stresses, in the ground state's own method and magnetic order. The moduli are Hill's means for a dense polycrystal at 0 K. They say how a perfect crystal gives at first, and nothing of when it yields or breaks. Our DFT code, VASP or ABINIT gives the forces and stresses, and our own scripts fit the constants to them. Outside our DFT code they also relax the atoms, and they correct VASP's stress for its cutoff.", "caveats": ["Our PAW files hold the 4f electrons of Er in the core, as those of a trivalent ion, so its 4f moments and levels are left out unless a method treats that shell by name."]}, "notes": ["VASP strained the relaxed crystal, in rVV10."], "values": {"bulk_modulus_in_GPa": 80, "shear_modulus_in_GPa": 34, "Young's_modulus_in_GPa": 90}, "structure": {"cell": {"a": 6.744}, "sites": [["Er", "4a", 0, 0, 0], ["Pd", "4c", 0.25, 0.25, 0.25], ["Bi", "4b", 0.5, 0.5, 0.5]], "relaxed_in": "rVV10", "starting_structure": "a calculated one from the Materials Project"}, "notes_on_the_results": {"notes": ["Elastic constants in GPa (atoms relaxed under strains of about 2%): C₁₁ = 121, C₁₂ = 59.0, C₄₄ = 36.6.", "A polycrystal, by Hill's mean: bulk modulus 79.7 GPa, shear modulus 34.3 GPa, Young's modulus 90.0 GPa, Poisson's ratio 0.31."]}, "run_times": {"this_calculation": ["The learned potential PET-OMat, finite-difference Hessian to precondition DFT's relaxation, 2 runs (3 atoms): 10 to 13 s each on 4 vCPUs (AMD EPYC).", "VASP, rVV10 relaxation in a fixed cell for the elastic constants, 2 runs (3 atoms, 16×16×16 k-mesh, 3 steps): 7.3 to 7.7 min each on 16 vCPUs (AMD EPYC).", "Together these used 4.0 vCPU-hours."]}}